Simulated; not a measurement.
{"formula": "SrSeO4", "space_group": "P2_1/c", "property": "relaxed structure and ground state", "method": {"name": "revPBE+D3", "program": "dft", "in_general": "The crystal is relaxed with density functional theory in a plane-wave PAW code, using revPBE+D3, with spin. That is revPBE, a GGA functional, with the D3(BJ) correction for dispersion forces. DFT starts from a learned potential's guess (PET-MAD or PET-OMat) where that lies near the starting structure, and from the starting structure too where the guess goes far. A few collinear magnetic orders are tried wherever a moment survives, and the relaxation keeps the starting symmetry unless such an order lowers it. All this is at 0 K, for perfectly ordered crystals, without zero-point energy, spin–orbit coupling or a Hubbard U."}, "values": {"volume_Å3_per_atom": 14.89, "density_g_per_cm3": 4.29, "formation_energy_eV_per_atom": -1.695, "band_gap_eV": 3.81, "least_direct_gap_eV": 3.81, "magnetic_order": "none"}, "structure": {"cell": {"a": 6.927, "b": 7.408, "c": 8.733, "beta": 127.11}, "sites": [["Sr", "4e", 0.1792, 0.1565, 0.2788], ["Se", "4e", 0.3107, 0.6639, 0.1951], ["O", "4e", 0.1188, 0.6612, 0.6148], ["O", "4e", 0.1912, 0.5047, 0.2492], ["O", "4e", 0.3316, 0.6078, 0.0207], ["O", "4e", 0.4064, 0.213, 0.1213]], "relaxed_in": "revPBE+D3", "starting_structure": "a measured one from the Crystallography Open Database", "before_relaxation": {"space_group": "P2_1/c", "cell": {"a": 6.874, "b": 7.34, "c": 8.656, "beta": 127.08}, "sites": [["Sr", "4e", 0.1779, 0.1577, 0.2792], ["Se", "4e", 0.3078, 0.6651, 0.1936], ["O", "4e", 0.1158, 0.6625, 0.6154], ["O", "4e", 0.1932, 0.5052, 0.2484], ["O", "4e", 0.3257, 0.6094, 0.0192], ["O", "4e", 0.412, 0.2167, 0.1248]]}}, "measured": ["Measured at an unlisted temperature: a = 6.874 Å, b = 7.340 Å, c = 8.656 Å and β = 127.08° (Effenberger and Pertlik, Zeitschrift für Kristallographie, 1986; COD 9014342). The relaxed volume is 2.6% larger. In the measured cell, the relaxed fractional coordinates put every atom within 0.05 Å of its measured place."], "notes_on_the_results": {"notes": ["Relaxed SrSeO₄: space group P2_1/c, 24 atoms in the primitive cell, 14.89 Å³ per atom, 4.29 g/cm³", "Neighbours: Sr has 9 O at 2.58 to 3.04 Å [1 more O at 3.35 Å]. Se has 4 O (2 at 1.66, 1 at 1.67 and 1 at 1.68 Å) [SeO₄ tetrahedron, angles 104 to 115°]. O1 has 1 Se at 1.68 Å and 3 Sr (1 at 2.65, 1 at 2.74 and 1 at 3.04 Å). O2 has 1 Se at 1.66 Å and 2 Sr at 2.60 and 2.67 Å. O3 has 1 Se at 1.67 Å and 2 Sr at 2.59 and 2.74 Å. O4 has 1 Se at 1.66 Å and 2 Sr at 2.58 and 2.68 Å. The shortest Sr–Se distance is 3.40 Å.", "Formation energy: −1.695 eV per atom, from fcc Sr (space group Fm-3m), trigonal Se (space group P3_121) and O₂ molecules.", "Magnetism: no moments survive from a start with parallel spins.", "Band gap (revPBE+D3): 3.81 eV, direct, at Γ. The valence bands are as high at the zone-boundary point k = (0.5, 0, 0), to within 0.01 eV. Here k is in the reciprocal axes of the conventional cell."]}, "run_times": {"this_calculation": ["The learned potential PET-MAD, first guess at the structure, which DFT may not use (24 atoms): 9 s on 4 vCPUs (Intel Xeon).", "revPBE+D3 single point (24 atoms, 36 k-points, spin-polarised): 20 s on 4 vCPUs (AMD EPYC).", "revPBE+D3 single point (24 atoms, 120 k-points): 9 s on 16 vCPUs (AMD EPYC).", "revPBE+D3 relaxation (24 atoms, 36 k-points, 6 steps): 7 s on 16 vCPUs (AMD EPYC).", "revPBE+D3 single point with band energies (24 atoms, 30 k-points, bands at 88 k-points): 10 s on 16 vCPUs (AMD EPYC).", "revPBE+D3 single point with band energies (24 atoms, 30 k-points, bands at 21 k-points): 12 s on 4 vCPUs (AMD EPYC).", "s-dftd3, D3 dispersion energies at several volumes (24 atoms): 2 s on 4 vCPUs (AMD EPYC).", "Together these used 9.8 vCPU-minutes."]}}